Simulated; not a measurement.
{"material": "amorphous SiO₂/largely crystalline HfO₂ with an oxide layer of 75% Sr and 25% Ho", "family": "dipole layers between amorphous silica and largely crystalline hafnia", "design": {"dopant": "Sr", "codopant": "Ho", "share": 25}, "added_cations_1e14_per_cm2": {"Ho": 1.81, "Sr": 5.44}, "method": "Learned potentials made this structure. NEP89 quenched the two films, and PET-MAD relaxed them, and then, with every mass set to 25 u, melted the middle of the stack at 5000 K, held it at 3200 K for 4.5 ps, cooled it to 1400 K in 9 ps and then to 100 K, and relaxed it. r²SCAN in our DFT code at 500 eV (PAW, Γ point, dipole correction) then relaxed it for up to 12 steps, towards 0.12 eV/Å. Atoms tagged 0 stayed where the potentials put them, and those tagged 2 moved as one body. The undoped stacks' and crystalline oxides' values were calculated beforehand in our DFT code, with the same PAW files. A threshold shift is the vacuum step of a blank, which is the same stack with a layer of HfO₂, less this stack's. The learned potential is poor for open 4f shells, so it melted Y in place of Ho, and only the DFT relaxation tells the two apart. There Ho is trivalent, with its 4f electrons held in the core, so their levels are left out of the gap.", "check_against_measurements": "This method missed its check: for six elements, differences between mean shifts were 0.32 V off, where 0.25 was allowed and predicting no change gives 0.44. That supports a large change's direction, and not its size. The other quantities are unchecked. No measured shift was compared for Ho. Measured with Sr alone, in other stacks: the most negative of five caps of unknown dose (Kirsch et al., Applied Physics Letters, 2008), whose shifts were 0.25 to 0.6 V in size (Sivasubramani et al., VLSI Symposium 2007).", "limits": "There is no silicon channel, gate metal or fixed charge, and the layer was put at the interface by hand. The potentials have no explicit long-range electrostatics. PET-MAD's energies favour large dipoles more than r²SCAN's do, so it probably exaggerates differences between layers. The slab's free faces can set its gap. The melt's height is fixed by an assumed volume for each oxide, which the added thickness mostly repeats.", "note": "This is one small glass. Its step scatters from glass to glass by 0.6 to 1.2 V, depending on the layer, so only the mean of many is a prediction. A state's shares are as our DFT code divides it among the atoms, and another division would give other shares.", "caution": "Some of these results are doubtful; see the notes after them.", "zero_of_the_shifts": "The blank only adds HfO₂ to HfO₂, which should shift nothing, yet its vacuum step lies 0.26 ± 0.05 V from that of the stack with no layer, for an unknown cause. So the zero of these shifts is unsure by about that much, and those from the blank were mostly more negative than the measured ones.", "threshold_shift_of_all_cells_V": {"mean": -0.954, "standard_error": 0.081, "cells": 128, "mean_from_the_stack_with_no_layer": -0.689}, "r2SCAN": {"vacuum_step_hafnia_less_silica_eV": -1.744, "slab_gap_eV": 3.856, "highest_filled_state_shares": {"O": 0.93, "Si": 0.05, "Hf": 0.0, "Ho": 0.0, "Sr": 0.02}, "lowest_empty_state_shares": {"O": 0.51, "Si": 0.02, "Hf": 0.36, "Ho": 0.05, "Sr": 0.06}, "threshold_shift_V": -0.081, "largest_force_left_eV_per_angstrom": 0.589, "dopants": {"Ho": {"effective_coordination_number": 5.35, "oxygen_bond_angstrom": 2.239, "share_of_its_oxygens_on_Si": 0.3, "share_of_its_oxygens_on_Hf": 0.7}, "Sr": {"effective_coordination_number": 5.15, "oxygen_bond_angstrom": 2.528, "share_of_its_oxygens_on_Si": 0.39, "share_of_its_oxygens_on_Hf": 0.64}}, "Si_O_Si_bridges": 43, "oxygens_on_one_Si": 10, "O_O_bonds": 0}, "structure_from_the_learned_potentials": {"cell_angstrom": [10.5, 10.5, 29.0], "elements": "O Si O O O O O O Si Si O O O Si O O O Si O O Si O O O Si Si O Si Si Si Si O O O O O O Si Si O Si O Si O O O O O Si Si O O O Si O O O Si O O Si O Si O O Si Si O O O O O Hf O O O Hf O O O O O O O O O Hf O Hf O O O O O O O Hf O O O O O Hf O Hf O O O Hf O Hf Hf Hf O O O Hf O Hf Hf O O O Hf Hf O Hf O Hf O O Hf O O O Hf O Hf Hf Hf O Hf O O O O O O Ho O Sr Ho Sr O O O Sr Sr O Sr Sr", "tags": "11000011000111110101000110110001100010001001010111000100100101010110100021211122221122221212212211122111121222221212111121122122212211111212211111111111111111111", "positions_angstrom": [[7.815, 3.802, 15.407], [0.794, 1.16, 9.458], [7.84, 9.416, 5.811], [8.157, 5.403, 7.6], [1.144, 0.239, 6.058], [3.814, 4.537, 5.798], [8.073, 9.541, 9.962], [6.499, 1.009, 9.986], [5.002, 1.686, 6.333], [2.759, 5.348, 6.761], [5.724, 2.92, 5.587], [2.817, 0.408, 12.906], [5.488, 9.072, 10.343], [4.364, 0.654, 13.345], [7.544, 6.116, 12.064], [5.216, 7.227, 12.255], [7.448, 3.324, 9.109], [8.794, 6.014, 13.124], [1.737, 1.59, 8.18], [5.248, 9.837, 12.832], [8.158, 5.497, 5.973], [0.932, 2.723, 5.86], [3.029, 6.828, 6.179], [9.304, 4.922, 9.948], [10.005, 8.437, 11.902], [9.995, 9.21, 8.863], [10.274, 8.449, 10.318], [8.865, 3.162, 14.317], [6.322, 9.556, 6.377], [4.019, 7.942, 6.795], [8.679, 4.283, 8.651], [5.531, 5.832, 10.069], [10.051, 6.852, 12.433], [1.177, 5.092, 6.66], [6.14, 9.698, 7.995], [0.122, 8.522, 5.815], [10.13, 2.339, 14.864], [4.744, 5.787, 8.657], [5.435, 4.437, 6.042], [9.903, 0.354, 8.913], [6.015, 5.926, 11.609], [5.652, 0.36, 5.717], [0.051, 3.935, 6.438], [5.482, 4.594, 12.363], [9.838, 3.474, 7.832], [5.006, 3.11, 10.23], [8.956, 8.503, 7.851], [1.735, 0.16, 10.42], [2.09, 9.921, 11.8], [6.097, 2.412, 9.242], [4.578, 7.365, 8.232], [5.369, 8.294, 5.963], [9.338, 4.465, 5.484], [4.792, 8.715, 11.709], [8.583, 6.984, 5.573], [2.973, 9.179, 6.704], [0.223, 2.236, 10.482], [1.333, 9.26, 6.661], [5.412, 1.902, 7.878], [2.999, 3.922, 11.899], [9.041, 8.372, 6.229], [8.743, 9.2, 12.552], [1.845, 1.586, 6.56], [0.813, 9.245, 12.54], [5.596, 4.886, 7.604], [4.47, 3.393, 11.76], [6.627, 9.896, 9.514], [3.397, 1.702, 6.15], [3.185, 8.723, 11.583], [3.217, 5.222, 8.344], [0.969, 8.95, 8.218], [6.674, 5.241, 5.343], [6.459, 7.838, 23.23], [1.398, 4.603, 18.537], [10.415, 6.1, 23.604], [3.882, 6.132, 19.971], [8.293, 9.614, 17.647], [9.227, 1.091, 17.642], [2.357, 9.596, 23.651], [5.162, 9.587, 23.6], [2.676, 4.341, 21.827], [10.456, 4.352, 21.641], [7.035, 0.476, 18.806], [4.039, 2.547, 19.875], [2.358, 6.09, 23.645], [7.931, 0.842, 21.84], [6.457, 0.839, 23.227], [7.603, 9.592, 23.657], [7.787, 2.421, 18.17], [10.462, 0.843, 21.644], [9.003, 7.66, 17.845], [10.407, 2.603, 23.595], [2.681, 0.841, 21.836], [8.441, 6.756, 14.525], [5.212, 7.833, 21.642], [7.934, 7.846, 21.846], [2.399, 9.575, 18.194], [8.788, 4.194, 18.036], [9.289, 9.49, 15.63], [5.205, 4.338, 21.634], [2.351, 2.595, 23.646], [1.348, 9.65, 19.972], [5.238, 0.896, 19.531], [4.742, 0.8, 14.909], [10.187, 4.384, 19.439], [10.464, 7.857, 21.651], [9.51, 2.484, 19.932], [7.928, 4.347, 21.834], [3.796, 6.09, 22.117], [7.598, 2.592, 23.646], [9.046, 6.096, 22.13], [1.208, 4.344, 23.224], [2.747, 5.984, 17.929], [5.211, 0.834, 21.639], [9.101, 9.637, 19.954], [5.16, 6.083, 23.596], [5.238, 7.677, 19.493], [7.79, 2.17, 13.536], [10.329, 8.022, 19.459], [5.18, 9.282, 16.563], [5.156, 2.591, 23.593], [4.297, 4.646, 17.809], [1.524, 1.151, 18.084], [1.214, 7.846, 23.234], [1.208, 0.845, 23.228], [6.387, 6.009, 19.242], [3.797, 9.591, 22.123], [7.603, 6.089, 23.655], [9.041, 2.596, 22.121], [2.346, 6.092, 16.038], [10.413, 9.604, 23.615], [3.792, 2.592, 22.116], [4.308, 9.573, 20.023], [6.922, 10.115, 16.111], [6.427, 8.518, 18.029], [6.149, 2.551, 15.006], [6.565, 2.873, 19.658], [6.454, 4.34, 23.222], [0.051, 0.649, 19.432], [9.05, 9.596, 22.135], [2.682, 7.844, 21.839], [5.228, 4.383, 19.554], [4.723, 3.773, 15.048], [9.546, 6.164, 20.03], [4.191, 0.265, 17.806], [1.462, 7.522, 18.399], [6.18, 2.368, 16.973], [3.944, 7.952, 17.869], [7.583, 8.864, 14.369], [5.579, 7.884, 15.23], [3.427, 2.542, 17.056], [0.273, 0.559, 16.089], [7.47, 5.972, 16.978], [9.339, 4.466, 13.321], [0.022, 9.593, 17.923], [2.042, 9.594, 16.223], [4.072, 5.924, 14.398], [0.394, 7.645, 16.016], [4.902, 2.047, 12.664], [0.729, 4.467, 11.102], [8.644, 1.062, 11.315]]}, "structure_after_r2SCAN": {"cell_angstrom": [10.5, 10.5, 29.0], "elements": "O Si O O O O O O Si Si O O O Si O O O Si O O Si O O O Si Si O Si Si Si Si O O O O O O Si Si O Si O Si O O O O O Si Si O O O Si O O O Si O O Si O Si O O Si Si O O O O O Hf O O O Hf O O O O O O O O O Hf O Hf O O O O O O O Hf O O O O O Hf O Hf O O O Hf O Hf Hf Hf O O O Hf O Hf Hf O O O Hf Hf O Hf O Hf O O Hf O O O Hf O Hf Hf Hf O Hf O O O O O O Ho O Sr Ho Sr O O O Sr Sr O Sr Sr", "tags": "11000011000111110101000110110001100010001001010111000100100101010110100021211122221122221212212211122111121222221212111121122122212211111212211111111111111111111", "positions_angstrom": [[7.81, 3.549, 15.599], [0.772, 1.181, 9.432], [7.84, 9.416, 5.811], [8.157, 5.403, 7.6], [1.144, 0.239, 6.058], [3.814, 4.537, 5.798], [8.116, 9.595, 9.925], [6.465, 1.007, 9.984], [5.002, 1.686, 6.333], [2.759, 5.348, 6.761], [5.724, 2.92, 5.587], [2.746, 0.44, 12.761], [5.579, 8.99, 10.321], [4.282, 0.71, 13.15], [7.48, 6.311, 12.008], [5.108, 7.236, 12.241], [7.448, 3.324, 9.109], [8.671, 6.205, 13.117], [1.737, 1.59, 8.18], [5.199, 9.896, 12.703], [8.158, 5.497, 5.973], [0.932, 2.723, 5.86], [3.029, 6.828, 6.179], [9.284, 4.91, 9.962], [10.004, 8.462, 11.854], [9.995, 9.21, 8.863], [10.289, 8.413, 10.285], [8.728, 3.221, 14.245], [6.322, 9.556, 6.377], [4.019, 7.942, 6.795], [8.679, 4.283, 8.651], [5.529, 5.86, 10.051], [10.005, 6.901, 12.432], [1.177, 5.092, 6.66], [6.14, 9.698, 7.995], [0.122, 8.522, 5.815], [10.158, 2.532, 14.474], [4.744, 5.787, 8.657], [5.435, 4.437, 6.042], [9.903, 0.354, 8.913], [5.974, 5.984, 11.583], [5.652, 0.36, 5.717], [0.051, 3.935, 6.438], [5.506, 4.635, 12.335], [9.838, 3.474, 7.832], [5.014, 3.18, 10.17], [8.956, 8.503, 7.851], [1.667, 0.137, 10.356], [2.058, 9.898, 11.708], [6.091, 2.418, 9.233], [4.578, 7.365, 8.232], [5.369, 8.294, 5.963], [9.338, 4.465, 5.484], [4.762, 8.718, 11.634], [8.583, 6.984, 5.573], [2.973, 9.179, 6.704], [0.227, 2.274, 10.449], [1.333, 9.26, 6.661], [5.412, 1.902, 7.878], [3.011, 4.017, 11.794], [9.041, 8.372, 6.229], [8.778, 9.313, 12.444], [1.845, 1.586, 6.56], [0.842, 9.187, 12.516], [5.596, 4.886, 7.604], [4.474, 3.471, 11.696], [6.652, 9.902, 9.501], [3.397, 1.702, 6.15], [3.169, 8.741, 11.429], [3.217, 5.222, 8.344], [0.969, 8.95, 8.218], [6.674, 5.241, 5.343], [6.429, 8.424, 22.858], [1.47, 5.075, 18.202], [10.385, 6.686, 23.231], [3.847, 6.694, 19.606], [8.25, 10.184, 17.387], [9.239, 1.614, 17.299], [2.327, 10.182, 23.278], [5.132, 10.173, 23.228], [2.646, 4.926, 21.454], [10.426, 4.938, 21.268], [7.125, 1.066, 18.578], [4.048, 3.172, 19.465], [2.328, 6.676, 23.272], [7.901, 1.428, 21.467], [6.427, 1.425, 22.854], [7.573, 10.178, 23.284], [7.826, 3.008, 17.772], [10.432, 1.429, 21.271], [8.949, 8.224, 17.562], [10.377, 3.189, 23.222], [2.651, 1.427, 21.463], [8.343, 7.083, 14.443], [5.182, 8.419, 21.27], [7.904, 8.432, 21.474], [2.394, 10.096, 17.915], [8.83, 4.814, 17.693], [9.206, 9.936, 15.383], [5.175, 4.924, 21.262], [2.321, 3.181, 23.273], [1.314, 10.197, 19.658], [5.267, 1.511, 19.062], [4.576, 0.824, 14.724], [10.219, 4.938, 19.084], [10.434, 8.443, 21.278], [9.513, 3.059, 19.539], [7.898, 4.933, 21.461], [3.766, 6.676, 21.745], [7.568, 3.178, 23.273], [9.016, 6.682, 21.758], [1.178, 4.93, 22.851], [2.764, 6.536, 17.628], [5.181, 1.42, 21.267], [9.084, 10.194, 19.607], [5.13, 6.669, 23.223], [5.204, 8.276, 19.183], [7.623, 2.276, 13.479], [10.308, 8.565, 19.124], [5.072, 9.714, 16.246], [5.126, 3.177, 23.22], [4.438, 5.346, 17.36], [1.498, 1.637, 17.745], [1.184, 8.432, 22.861], [1.178, 1.43, 22.856], [6.392, 6.636, 19.045], [3.767, 10.177, 21.75], [7.573, 6.675, 23.282], [9.011, 3.182, 21.748], [2.344, 6.549, 15.734], [10.383, 10.19, 23.242], [3.762, 3.178, 21.744], [4.248, 10.161, 19.653], [6.811, 10.753, 15.798], [6.398, 9.133, 17.766], [6.042, 2.419, 15.057], [6.668, 3.562, 19.32], [6.424, 4.926, 22.85], [0.025, 1.194, 19.096], [9.02, 10.182, 21.762], [2.652, 8.429, 21.466], [5.275, 4.958, 19.194], [4.628, 3.67, 14.864], [9.557, 6.708, 19.669], [4.143, 0.758, 17.457], [1.434, 8.016, 18.083], [5.871, 2.687, 17.044], [3.917, 8.465, 17.546], [7.559, 9.23, 14.208], [5.713, 8.219, 15.122], [3.262, 3.162, 16.939], [0.296, 0.919, 15.802], [7.403, 6.623, 16.838], [9.025, 4.65, 13.421], [0.005, 10.102, 17.612], [2.034, 9.998, 15.939], [4.27, 5.989, 14.482], [0.393, 8.071, 15.666], [4.844, 2.068, 12.494], [0.742, 4.512, 11.096], [8.64, 1.181, 11.23]]}, "notes_on_the_results": {"known_limit": "Where our DFT code holds a lanthanide's 4f shell in the core, it uses pslibrary's PAW files with an added f projector. That projector was set by agreement with VASP, so a repeat in VASP isn't wholly independent. "}, "run_times": ["melt and quench of 2 cells with the learned potential PET-MAD, 64 runs (161 atoms): 2,515 to 6,656 s each on 4 vCPUs (AMD EPYC, Intel Xeon).", "r²SCAN relaxation in our DFT code, 128 runs (161 atoms): 128 to 1,848 s each on 16 vCPUs (AMD EPYC, Intel Xeon).", "HSE06 single point in our DFT code, 4 runs (161 atoms): 502 to 836 s each on 16 vCPUs (AMD EPYC, Intel Xeon)."]}